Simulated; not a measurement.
{"material": "amorphous Si₀.₉Ba₀.₁O₁.₃₈N₀.₃₅ on GaN", "family": "amorphous insulators on GaN and silicon carbide", "design": {"channel": "GaN", "host": "Si", "guest": "Ba", "share": 0.1, "nitrogen": 0.2}, "what": "one cell of amorphous Si₀.₉Ba₀.₁O₁.₃₈N₀.₃₅", "formula": "Ba4N14O57Si37", "method": "Quenched from the melt with the learned potential PET-MAD, which also gave the vibrations, and relaxed with its cell in r²SCAN (our DFT code). The gap with vibrations is from one snapshot, so its difference from the gap at rest is noisy. A gap is at Γ. It passes over one filled level for every 20 anions, and up to as many empty ones that are spread over fewer than ten atoms. The optical permittivity is from r²SCAN in VASP.", "check_against_measurements": {"summary": "Barriers for holes were compared with 18 photoemission values from three groups, mostly of simple oxides on GaN. A change of insulator within one group's values was 0.63 eV off, against 1.03 eV for predicting no change, but among the metal oxides alone it was hardly better than predicting no change. Barriers for electrons failed the same check (1.6 eV off, no better than no change), and oxynitrides, the interface's own dipole and the other properties are unchecked.", "properties": {"barrier for holes": {"bar": "missed, with an error in a change of 0.63 eV, where 0.5 was allowed and predicting no change gives 1.03", "least_change_taken_as_resolved": "0.65 eV"}}, "failed": {"barrier for electrons": "an error in a change of 1.63 eV, against a bar of 0.50 and 1.60 for predicting no change"}}, "known_limit": "Against 12 measured cases on GaN and SiC, ten of this method's conduction edges were within about 0.8 eV, as often high as low. MgO's was about 3 eV too low, and that of an oxide of Al and Ti 1.5 eV too high. So a change in the barrier for electrons between insulators was no better than predicting none.", "caveats": ["By our own rule, a cell is partly crystallised if its cations' strongest Bragg peak is over half a perfect crystal's. Glassy ones have 0.15 to 0.4 of it, and some lie between.", "The hybrid's gaps of these glasses can miss those of real films by about 2 eV either way. Silica's is 9.9 eV against a measured 8.9 (Afanas'ev and Stesmans, 2000), and MgO's barriers on GaN are 2.3 eV for holes and 0.1 for electrons, against a measured 1.2 and 2.8 (Supardan and colleagues, 2019)."], "quench_ps": 13.8, "partly_crystallised": false, "density_g_cm3": 2.769, "optical_permittivity_zz": 2.516, "gap_ev": {"r2scan": 4.34, "hse06": 5.315, "dielectric_dependent_pbe0": 7.413, "dielectric_dependent_pbe0_with_vibrations": 6.805}, "cations": {"Ba": {"anions_around": 7.0, "median_bond_angstrom": 2.902}, "Si": {"anions_around": 3.973, "median_bond_angstrom": 1.641}}, "largest_force_left_ev_angstrom": 0.035, "structure_from_learned_potential": {"lattice_angstrom": [[11.794, 0.0, 0.0], [0.0, 11.794, 0.0], [0.0, 0.0, 11.794]], "sites_fractional": [["Si", 0.1489, 0.4369, 0.8632], ["Ba", 0.748, 0.5045, 0.4827], ["O", 0.9537, 0.9986, 0.7582], ["Si", 0.9012, 0.6585, 0.2341], ["N", 0.0391, 0.5035, 0.4014], ["O", 0.5928, 0.3484, 0.972], ["Si", 0.3478, 0.8412, 0.9173], ["Si", 0.9566, 0.0281, 0.8973], ["Si", 0.7357, 0.2404, 0.6978], ["O", 0.1831, 0.0532, 0.5396], ["Si", 0.1096, 0.5318, 0.2693], ["N", 0.7873, 0.9448, 0.0973], ["N", 0.9841, 0.9013, 0.9726], ["O", 0.1867, 0.064, 0.2259], ["N", 0.1093, 0.9096, 0.3789], ["O", 0.5093, 0.8025, 0.6098], ["O", 0.1214, 0.4771, 0.9919], ["O", 0.7595, 0.9031, 0.3254], ["O", 0.6045, 0.0527, 0.2817], ["Si", 0.5346, 0.35, 0.6131], ["O", 0.6477, 0.212, 0.7977], ["O", 0.5518, 0.2506, 0.1877], ["O", 0.1537, 0.4317, 0.5982], ["Si", 0.1634, 0.787, 0.6174], ["O", 0.9599, 0.0018, 0.2395], ["Si", 0.9309, 0.0888, 0.6587], ["N", 0.8359, 0.0939, 0.9273], ["O", 0.7396, 0.5231, 0.026], ["O", 0.4485, 0.2567, 0.5798], ["O", 0.5778, 0.6645, 0.1021], ["O", 0.411, 0.0753, 0.1844], ["Si", 0.5421, 0.7424, 0.485], ["Si", 0.2495, 0.3485, 0.3448], ["Si", 0.0083, 0.6279, 0.4761], ["O", 0.1767, 0.4116, 0.2447], ["O", 0.7991, 0.1291, 0.6482], ["Si", 0.5535, 0.2976, 0.8499], ["Si", 0.5312, 0.3501, 0.0966], ["O", 0.2494, 0.345, 0.8796], ["Ba", 0.2671, 0.2277, 0.6657], ["Si", 0.7094, 0.7675, 0.8588], ["Si", 0.7377, 0.0572, 0.016], ["O", 0.525, 0.4626, 0.5308], ["O", 0.8332, 0.3285, 0.7426], ["O", 0.6023, 0.8107, 0.9361], ["O", 0.5504, 0.8584, 0.3987], ["Si", 0.8697, 0.844, 0.0341], ["O", 0.148, 0.3013, 0.4321], ["N", 0.6068, 0.0875, 0.0444], ["Si", 0.6666, 0.5652, 0.1332], ["Si", 0.0953, 0.9615, 0.2511], ["O", 0.4059, 0.8812, 0.7975], ["O", 0.7682, 0.6066, 0.2276], ["O", 0.2534, 0.0687, 0.7877], ["Si", 0.3033, 0.9867, 0.5164], ["Si", 0.6201, 0.9181, 0.2979], ["O", 0.0743, 0.0948, 0.9247], ["Si", 0.0752, 0.9707, 0.4984], ["Si", 0.1132, 0.8473, 0.0142], ["N", 0.1337, 0.6575, 0.5569], ["Si", 0.0386, 0.5828, 0.0233], ["O", 0.4205, 0.8315, 0.0372], ["O", 0.0559, 0.8668, 0.5896], ["O", 0.0118, 0.1969, 0.686], ["N", 0.2268, 0.9164, 0.9543], ["O", 0.9574, 0.3667, 0.567], ["O", 0.9066, 0.6253, 0.5637], ["O", 0.0439, 0.3798, 0.7955], ["Si", 0.3108, 0.1004, 0.2745], ["N", 0.184, 0.5542, 0.7835], ["Si", 0.1915, 0.681, 0.8531], ["Si", 0.409, 0.5309, 0.4852], ["N", 0.2874, 0.8504, 0.5751], ["O", 0.3386, 0.0172, 0.3856], ["O", 0.7368, 0.8515, 0.7623], ["O", 0.4335, 0.2341, 0.8691], ["O", 0.897, 0.7911, 0.1749], ["Si", 0.2083, 0.0598, 0.9115], ["O", 0.3947, 0.3427, 0.0613], ["Si", 0.9632, 0.3245, 0.702], ["Ba", 0.8142, 0.8322, 0.575], ["O", 0.336, 0.5499, 0.6043], ["Si", 0.8043, 0.6008, 0.9342], ["N", 0.4474, 0.6531, 0.4277], ["Si", 0.8488, 0.9257, 0.224], ["O", 0.5811, 0.8588, 0.1799], ["O", 0.9594, 0.0418, 0.531], ["N", 0.1098, 0.7028, 0.976], ["O", 0.9429, 0.6918, 0.3617], ["Si", 0.5514, 0.7944, 0.062], ["O", 0.2709, 0.154, 0.9976], ["O", 0.6704, 0.3094, 0.5957], ["Si", 0.335, 0.2681, 0.9596], ["O", 0.1215, 0.8643, 0.153], ["O", 0.9333, 0.5569, 0.9346], ["O", 0.3124, 0.2342, 0.3059], ["N", 0.8053, 0.74, 0.9704], ["Si", 0.203, 0.5537, 0.6359], ["O", 0.411, 0.0107, 0.6014], ["N", 0.0014, 0.5757, 0.1668], ["Ba", 0.3245, 0.7835, 0.2895], ["O", 0.1641, 0.773, 0.7544], ["O", 0.3193, 0.7075, 0.8947], ["Si", 0.5457, 0.1131, 0.1681], ["O", 0.7219, 0.6274, 0.825], ["O", 0.585, 0.4593, 0.167], ["O", 0.5334, 0.3905, 0.7486], ["Si", 0.4086, 0.8813, 0.6597], ["O", 0.3333, 0.439, 0.4073], ["O", 0.1934, 0.6334, 0.2806], ["Si", 0.0707, 0.3974, 0.4928], ["O", 0.6684, 0.6953, 0.4979]]}, "structure_after_r2scan": {"lattice_angstrom": [[11.779, -0.082, -0.259], [-0.082, 12.13, -0.058], [-0.259, -0.058, 11.323]], "sites_fractional": [["Si", 0.1525, 0.4414, 0.8666], ["Ba", 0.7412, 0.5041, 0.4799], ["O", 0.9457, 0.0003, 0.7512], ["Si", 0.9006, 0.6634, 0.2331], ["N", 0.0334, 0.504, 0.3952], ["O", 0.6007, 0.3374, 0.9793], ["Si", 0.3462, 0.8457, 0.9262], ["Si", 0.9524, 0.0266, 0.8969], ["Si", 0.7321, 0.2377, 0.6917], ["O", 0.1883, 0.0546, 0.5455], ["Si", 0.1057, 0.5321, 0.2636], ["N", 0.7859, 0.9417, 0.0931], ["N", 0.9779, 0.8982, 0.9648], ["O", 0.1872, 0.0633, 0.2178], ["N", 0.1187, 0.9117, 0.3806], ["O", 0.5104, 0.798, 0.6203], ["O", 0.1167, 0.4872, 0.9936], ["O", 0.7688, 0.9058, 0.3348], ["O", 0.6053, 0.0422, 0.2876], ["Si", 0.53, 0.3485, 0.6071], ["O", 0.6454, 0.2078, 0.7933], ["O", 0.57, 0.2459, 0.2012], ["O", 0.1534, 0.4385, 0.5958], ["Si", 0.1702, 0.7883, 0.6113], ["O", 0.9629, 0.0013, 0.2391], ["Si", 0.9266, 0.0912, 0.6508], ["N", 0.8353, 0.0933, 0.9269], ["O", 0.7306, 0.5272, 0.0167], ["O", 0.4364, 0.2624, 0.5697], ["O", 0.567, 0.6551, 0.1044], ["O", 0.4137, 0.087, 0.1832], ["Si", 0.5459, 0.7397, 0.4924], ["Si", 0.2437, 0.3512, 0.3372], ["Si", 0.0083, 0.6234, 0.4775], ["O", 0.1668, 0.4135, 0.2344], ["O", 0.7956, 0.1324, 0.6356], ["Si", 0.5549, 0.2909, 0.8508], ["Si", 0.5433, 0.343, 0.1078], ["O", 0.251, 0.351, 0.8901], ["Ba", 0.2607, 0.2339, 0.6665], ["Si", 0.6975, 0.7642, 0.8536], ["Si", 0.7372, 0.0551, 0.0142], ["O", 0.5233, 0.4623, 0.5296], ["O", 0.8329, 0.3234, 0.7413], ["O", 0.5895, 0.7932, 0.9327], ["O", 0.5572, 0.8548, 0.407], ["Si", 0.8652, 0.8431, 0.0291], ["O", 0.1433, 0.3061, 0.4264], ["N", 0.6096, 0.088, 0.0459], ["Si", 0.6641, 0.5643, 0.1314], ["Si", 0.0985, 0.9634, 0.249], ["O", 0.4049, 0.883, 0.8053], ["O", 0.7681, 0.6116, 0.2277], ["O", 0.2469, 0.0718, 0.7853], ["Si", 0.3072, 0.9905, 0.5182], ["Si", 0.6272, 0.9128, 0.3056], ["O", 0.0728, 0.0888, 0.9303], ["Si", 0.0795, 0.9724, 0.5016], ["Si", 0.1094, 0.8483, 0.0086], ["N", 0.1377, 0.6597, 0.5529], ["Si", 0.0322, 0.5897, 0.0152], ["O", 0.4241, 0.8396, 0.0515], ["O", 0.0623, 0.8692, 0.5932], ["O", 0.008, 0.1967, 0.686], ["N", 0.225, 0.9189, 0.956], ["O", 0.9564, 0.3623, 0.5603], ["O", 0.9118, 0.6147, 0.5701], ["O", 0.0474, 0.3808, 0.7934], ["Si", 0.3112, 0.1074, 0.2706], ["N", 0.1903, 0.5556, 0.7873], ["Si", 0.1962, 0.6809, 0.8568], ["Si", 0.409, 0.5326, 0.4829], ["N", 0.2914, 0.8544, 0.5693], ["O", 0.3419, 0.0296, 0.387], ["O", 0.7292, 0.8564, 0.767], ["O", 0.4306, 0.2354, 0.8688], ["O", 0.8965, 0.7939, 0.1767], ["Si", 0.2066, 0.0602, 0.9135], ["O", 0.4051, 0.3367, 0.073], ["Si", 0.9616, 0.3215, 0.6997], ["Ba", 0.8286, 0.8223, 0.5872], ["O", 0.3393, 0.5522, 0.6057], ["Si", 0.7962, 0.6029, 0.9246], ["N", 0.4496, 0.6523, 0.4278], ["Si", 0.8515, 0.9243, 0.2262], ["O", 0.6001, 0.8452, 0.1842], ["O", 0.9616, 0.0399, 0.5237], ["N", 0.1053, 0.7066, 0.9706], ["O", 0.9459, 0.6961, 0.3666], ["Si", 0.5493, 0.784, 0.0663], ["O", 0.2705, 0.1581, 0.0005], ["O", 0.6632, 0.3066, 0.5879], ["Si", 0.3374, 0.2684, 0.9653], ["O", 0.1193, 0.8637, 0.1527], ["O", 0.9251, 0.5616, 0.92], ["O", 0.3039, 0.2389, 0.2986], ["N", 0.7984, 0.7366, 0.9696], ["Si", 0.2072, 0.5573, 0.6348], ["O", 0.4199, 0.0076, 0.6081], ["N", 0.9948, 0.583, 0.1611], ["Ba", 0.3175, 0.7831, 0.2949], ["O", 0.1789, 0.77, 0.7525], ["O", 0.3209, 0.7128, 0.9122], ["Si", 0.5513, 0.1122, 0.1735], ["O", 0.7123, 0.6311, 0.8091], ["O", 0.5962, 0.4552, 0.1751], ["O", 0.5354, 0.3846, 0.7496], ["Si", 0.414, 0.8809, 0.6629], ["O", 0.3299, 0.4417, 0.4015], ["O", 0.1946, 0.6282, 0.2781], ["Si", 0.067, 0.3995, 0.487], ["O", 0.6718, 0.6937, 0.5094]]}, "run_times": ["r²SCAN and HSE06 on the channel's crystal in our DFT code (4 atoms): 11 s on 16 vCPUs (Intel Xeon).", "melt, quench and vibrations of the glass with PET-MAD, 6 runs (112 atoms): 2,120 to 2,787 s each on 4 vCPUs (AMD EPYC).", "r²SCAN relaxation of the glass in our DFT code, 6 runs (112 atoms): 194 to 450 s each on 16 vCPUs (Intel Xeon).", "levels of the glass in our DFT code, once with HSE06 and twice with dielectric-dependent PBE0, 6 runs (112 atoms): 291 to 710 s each on 16 vCPUs (Intel Xeon).", "melt and quench of the insulator on the channel with PET-MAD, 10 runs (304 atoms): 687 to 2,940 s each on 16 vCPUs (AMD EPYC, Intel Xeon).", "r²SCAN relaxation of the stack in our DFT code, 10 runs (394 atoms): 501 to 1,030 s each on 16 vCPUs (Intel Xeon)."]}